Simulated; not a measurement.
{"formula": "C14H18O3", "space_group": "P1", "property": "band gap under pressure", "method": {"name": "r²SCAN+rVV10, from cells of slightly less and more volume with the shape and atoms relaxed, at 0 K", "program": "dft", "known_error": "In our tests of r²SCAN on nine mostly stiff crystals without moments, the gap's dE/d ln V was on average 1.0 eV from the measured one and its dE/dP 7 meV per GPa, though a soft crystal's error per GPa can be many times that."}, "notes": ["Its molecules, chains or layers are only weakly bound to one another, so the modulus, and any slope per GPa, is rough.", "The remaining notes are on the crystal's structure and ground state.", "In a crystal of molecules, the gap in r²SCAN+rVV10 was typically 35 to 45% narrower than by G₀W₀ in our tests."], "caution": "Some of these results are doubtful; see the notes after them.", "values": {"gap_slope_with_pressure_meV_per_GPa": -95.3, "gap_slope_with_log_volume_eV": 0.98, "least_direct_gap_slope_with_log_volume_eV": 1.05, "hydrostatic_bulk_modulus_GPa": 10.3}, "structure": {"cell": {"a": 7.711, "b": 7.646, "c": 11.299, "alpha": 74.4, "beta": 87.43, "gamma": 66.06}, "sites": [["C", "1a", 0, 0, 0], ["C", "1a", -0.0002, 0.2603, 0.0805], ["C", "1a", 0.1071, 0.8589, 0.1054], ["C", "1a", 0.1118, 0.1201, 0.1847], ["C", "1a", 0.1621, 0.9186, 0.1979], ["C", "1a", 0.184, 0.1903, 0.2767], ["C", "1a", 0.2118, 0.4303, 0.611], ["C", "1a", 0.2269, 0.4118, 0.7462], ["C", "1a", 0.3217, 0.5589, 0.5551], ["C", "1a", 0.3443, 0.4854, 0.7747], ["C", "1a", 0.385, 0.1837, 0.253], ["C", "1a", 0.4089, 0.2853, 0.123], ["C", "1a", 0.4133, 0.8629, 0.8484], ["C", "1a", 0.4274, 0.7701, 0.6509], ["C", "1a", 0.4371, 0.2974, 0.3299], ["C", "1a", 0.4361, 0.5606, 0.6636], ["C", "1a", 0.5036, 0.3982, 0.1208], ["C", "1a", 0.4977, 0.8741, 0.9508], ["C", "1a", 0.523, 0.7837, 0.7591], ["C", "1a", 0.5501, 0.4023, 0.2472], ["C", "1a", 0.6837, 0.2305, 0.6841], ["C", "1a", 0.7061, 0.9262, 0.2893], ["C", "1a", 0.6941, 0.8055, 0.9642], ["C", "1a", 0.7204, 0.7181, 0.7721], ["C", "1a", 0.8105, 0.7036, 0.3169], ["C", "1a", 0.805, 0.7287, 0.8743], ["C", "1a", 0.8756, 0.1445, 0.634], ["C", "1a", 0.9435, 0.2015, 0.9881], ["H", "1a", 0.0656, 0.1302, 0.4351], ["H", "1a", 0.0642, 0.4982, 0.5725], ["H", "1a", 0.0897, 0.3474, 0.2658], ["H", "1a", 0.1508, 0.7016, 0.1143], ["H", "1a", 0.1519, 0.3419, 0.8126], ["H", "1a", 0.2216, 0.7111, 0.5102], ["H", "1a", 0.2463, 0.8104, 0.2802], ["H", "1a", 0.2746, 0.2824, 0.5945], ["H", "1a", 0.2598, 0.9164, 0.8379], ["H", "1a", 0.276, 0.8692, 0.6444], ["H", "1a", 0.3044, 0.4084, 0.3497], ["H", "1a", 0.3674, 0.2528, 0.0439], ["H", "1a", 0.3812, 0.4835, 0.8666], ["H", "1a", 0.4176, 0.5059, 0.4864], ["H", "1a", 0.4028, 0.9216, 0.478], ["H", "1a", 0.4106, 0.9346, 0.0201], ["H", "1a", 0.5111, 0.5537, 0.2538], ["H", "1a", 0.5124, 0.2003, 0.4183], ["H", "1a", 0.5473, 0.477, 0.0386], ["H", "1a", 0.5801, 0.208, 0.6334], ["H", "1a", 0.7039, 0.3232, 0.2714], ["H", "1a", 0.6881, 0.1528, 0.7816], ["H", "1a", 0.6769, 0.6837, 0.4736], ["H", "1a", 0.7483, 0.9968, 0.2017], ["H", "1a", 0.7626, 0.652, 0.248], ["H", "1a", 0.7453, 0.9765, 0.3624], ["H", "1a", 0.7601, 0.815, 0.0435], ["H", "1a", 0.8063, 0.6586, 0.702], ["H", "1a", 0.8273, 0.363, 0.4812], ["H", "1a", 0.8555, 0.3124, 0.9076], ["H", "1a", 0.925, -0.0173, 0.6566], ["H", "1a", 0.9624, 0.6683, 0.3089], ["H", "1a", 0.9588, 0.6757, 0.8836], ["H", "1a", 0.9563, 0.4174, 0.0717], ["H", "1a", 0.9586, 0.9535, 0.9275], ["H", "1a", 0.9784, 0.1793, 0.6771], ["O", "1a", 0.1907, 0.0776, 0.4], ["O", "1a", 0.5083, 0.8339, 0.5409], ["O", "1a", 0.5076, 0.9742, 0.283], ["O", "1a", 0.6358, 0.4362, 0.6681], ["O", "1a", 0.7883, 0.5997, 0.4372], ["O", "1a", 0.8657, 0.2167, 0.5033]], "relaxed_in": "r²SCAN+rVV10", "starting_structure": "a measured one from the Crystallography Open Database"}, "ground_state": {"method": "r²SCAN+rVV10", "program": "dft", "energy_above_hull_meV_per_atom": 181, "band_gap_eV": 4.42, "magnetic_order": "none"}, "notes_on_the_results": {"notes": ["With 2% less and more volume (steps of 0.02 in ln V), and the shape and atoms relaxed, the pressure changes by +0.22 and −0.19 GPa, which is a bulk modulus of 10.3 GPa. Each 1% of volume changes a by 0.32%, b by 0.58% and c by 0.13%, and the angles too.", "The r²SCAN+rVV10 gap changes by −16 meV when squeezed and by +23 meV when stretched, so dE/d ln V is 0.98 eV and dE/dP is −95.3 meV per GPa.", "The least direct gap changes by −17 meV when squeezed and by +24 meV when stretched, so its dE/d ln V is 1.05 eV and its dE/dP is −101.8 meV per GPa.", "A slope of under 1 eV in the volume is within the method's error, so even its sign is unsure.", "The remaining notes are on the crystal's structure and ground state.", "Its volume ends 6% smaller than in the measured structure from which it began. The calculation leaves out thermal and zero-point expansion."]}, "run_times": {"this_property": ["r²SCAN+rVV10 relaxation in a fixed cell, 9 runs (70 atoms, 75 k-points): from 68 s (1 step) to 9.2 min (10 steps) on 16 vCPUs (Intel Xeon), summing to 39 min.", "r²SCAN+rVV10 single point with band energies, 3 runs (70 atoms, 18 k-points): from 21 s (bands at 25 k-points) to 33 s (bands at 41 k-points) on 16 vCPUs (Intel Xeon), summing to 87 s.", "Together these used 11 vCPU-hours."]}}